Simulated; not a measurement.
{"material": "V₃Ir on SiGe(110)", "family": "metallic compounds on silicon and germanium", "design": {"semiconductor": "SiGe", "face": "(110)", "contact": "V3Ir"}, "name": "V₃Ir on SiGe(110)", "semiconductor": "SiGe", "semiconductor_face": "(110)", "contact": "V3Ir", "contact_structure": "relaxed from COD 1523683", "contact_space_group": "Pm-3n", "spin": "none, so any magnetic order is left out", "terminating_element": null, "segregated_element": null, "method": "Periodic cells of alternating semiconductor and contact, each with two interfaces and its own orientation of the contact, which takes the strain. The learned potential PET-MAD chose each cell's endings and arrangement. Our DFT code then relaxed all but the semiconductor's middle in r²SCAN (PAW, 480 eV). A barrier joins r²SCAN's Fermi level to the bulk's HSE06 band edges through the electrostatic potential in that middle, with spin–orbit coupling in the valence edge. It and the interface energy are means of the cell's two interfaces. The interface energy is against the bulk semiconductor and the strained contact, whose strain energy is the learned potential's, at the chemical potentials given, which are in the middle of any range that is left free, and against the pure element for any added atoms. That with no reservoir has each cell at the potentials that favour it least, of those that the two crystals allow. A relaxation has settled once its forces are under 0.12 eV/Å and the next step promises under 0.03 eV, or once they are under 0.35 eV/Å and two steps have gained under 0.03 eV.", "check_against_measurements": {"summary": "This method failed its comparison with measurements on such contacts. Against published barriers of 12 compound contacts on Si and Ge, half of them sputtered nitrides and most with one reading, it was 0.30 eV off (root mean square). The difference between two contacts was 0.36 eV off, which is worse than the 0.26 eV of predicting none, and had the right sign in only 7 of 18 pairs that differ by 0.2 eV or more. Three of the nitrides, including the worst miss, had an amorphous layer at the interface, which the calculation lacks, but it fails without them too. SiGe and interface energies are unchecked. So these values are this method's, and aren't known to be a real contact's.", "properties": {}}, "notes": ["every interface is clean and at 0 K; the search lets the outer 3 to 4 Å of each crystal mix, which for a reactive metal can take up most or all of the contact, as that may be only 11 Å thick", "the search is short and can miss the lowest arrangement, and the barriers have no image lowering or band bending", "the k-mesh is shifted to leave out the zone's centre, so states at a band's very edge aren't sampled; a negative barrier means that the Fermi level lies in the band, and its size is rough", "VASP supplied the band edges' small steps from the k-mesh to the true extrema, and the spin–orbit shift", "SiGe is an ordered crystal, which stands for the alloy with equal parts"], "caution": "Some of these results are doubtful; see the notes after them.", "electron_barrier_eV": 0.57, "hole_barrier_eV": 0.46, "hse06_band_gap_eV": 1.03, "interface_energy_J_per_m2": 0.94, "interface_energy_with_no_reservoir_J_per_m2": 0.99, "values_are": "means over the cells", "cells_without_a_result": 0, "barrier_standard_error_eV": 0.14, "barrier_standard_error_is": "from the 0.14 eV by which such a contact's cells usually scatter", "chemical_potentials_against_the_elements_eV": {"Si": 0.01, "Ge": 0.01, "V": -0.37, "Ir": -1.14}, "cells": [{"contact_face": "(110)", "contact_strains_percent": [1.0, 1.0], "area_angstrom2": 65.2, "formula": "Ge37Ir16Si39V47", "electron_barrier_eV": 0.57, "hole_barrier_eV": 0.46, "interface_energy_J_per_m2": 0.94, "rough_electron_barriers_at_the_semiconductors_upper_and_lower_faces_from_the_field_in_its_middle_eV": [0.7, 0.45], "depth_of_the_deepest_atom_whose_bonding_differs_from_the_bulks_angstrom": 4.0, "k_mesh": [4, 4, 1], "largest_force_eV_per_angstrom": 0.064, "relaxation_settled": true, "thickest_mixed_layer_angstrom": 1.9, "contact_atoms": 63, "contact_atoms_over_3.6_angstrom_from_the_semiconductors": 34, "structure_from_the_learned_potential": {"lattice_angstrom": [[3.921, 5.545, 0.0], [-7.841, 5.545, 0.0], [-1.766, 1.315, 36.934]], "species": ["Ir", "Ir", "Ir", "Ir", "V", "V", "V", "V", "V", "V", "V", "V", "Si", "Si", "V", "V", "Si", "Ge", "Si", "Si", "Ge", "Ge", "V", "Si", "Ge", "Ge", "Ge", "Si", "Si", "Si", "Ge", "Si", "Si", "Si", "Ge", "Ge", "Ge", "Si", "Si", "Si", "Ge", "Ge", "Ge", "Si", "Si", "Si", "Ge", "Ge", "Ge", "Si", "Si", "Si", "Ge", "Ge", "Ge", "Si", "Si", "Si", "Ge", "Ge", "Ge", "Si", "Si", "Si", "Ge", "Ge", "Ge", "Si", "Si", "Si", "Ge", "Ge", "Ge", "Ge", "Si", "Ge", "Ge", "Si", "Si", "Si", "Ge", "Ge", "Si", "Si", "Ge", "Ge", "Si", "Ge", "V", "Ge", "Si", "Ir", "Ir", "Ir", "Ir", "V", "V", "Si", "V", "V", "V", "V", "V", "V", "V", "V", "V", "Ir", "Ir", "Ir", "Ir", "V", "V", "V", "V", "V", "V", "V", "V", "V", "V", "V", "V", "Ir", "Ir", "Ir", "Ir", "V", "V", "V", "V", "V", "V", "V", "V", "V", "V", "V", "V"], "cartesian_positions_angstrom": [[2.065, 3.701, -14.173], [-1.882, 2.264, -14.098], [-5.784, 5.076, -14.129], [-1.854, 6.453, -14.085], [-3.357, 4.384, -13.304], [-4.283, 7.18, -13.286], [-0.338, 4.41, -13.222], [0.538, 1.569, -13.224], [-3.806, 9.918, -12.488], [-1.845, 8.528, -12.442], [2.026, 5.723, -12.358], [0.086, 7.112, -12.331], [-1.706, 3.034, -11.791], [1.766, 3.157, -11.84], [-5.326, 5.846, -11.632], [-2.307, 5.705, -11.525], [-3.962, 3.819, -11.026], [-3.804, 7.949, -10.834], [0.086, 0.576, -10.862], [0.075, 4.926, -10.712], [-1.234, 7.327, -9.959], [1.786, 6.967, -9.983], [-2.342, 9.852, -9.891], [-3.722, 5.582, -9.499], [-5.933, 6.747, -9.297], [0.008, 4.212, -8.157], [-3.913, 9.8, -7.962], [-1.908, 2.729, -7.922], [-1.913, 8.294, -7.836], [1.954, 2.893, -7.703], [-3.873, 4.098, -7.643], [-3.923, 5.59, -5.808], [-7.83, 5.515, -5.907], [0.015, 5.487, -6.014], [-1.928, 6.896, -5.88], [-5.907, 6.942, -5.837], [1.98, 6.908, -5.919], [-1.96, 8.317, -3.921], [-5.881, 8.317, -3.921], [-1.96, 2.772, -3.921], [-3.921, 4.158, -3.921], [-3.921, 9.703, -3.921], [0.0, 4.158, -3.921], [-3.921, 5.545, -1.96], [0.0, 0.0, -1.96], [0.0, 5.545, -1.96], [-1.96, 6.931, -1.96], [-5.881, 6.931, -1.96], [1.96, 6.931, -1.96], [-1.96, 8.317, 0.0], [-5.881, 8.317, 0.0], [-1.96, 2.772, 0.0], [-3.921, 4.158, 0.0], [-3.921, 9.703, 0.0], [0.0, 4.158, 0.0], [-3.921, 5.545, 1.96], [-7.841, 5.545, 1.96], [0.0, 5.545, 1.96], [-1.96, 6.931, 1.96], [-5.881, 6.931, 1.96], [1.96, 6.931, 1.96], [-1.96, 8.317, 3.921], [1.96, 2.772, 3.921], [-1.96, 2.772, 3.921], [-3.921, 4.158, 3.921], [-3.921, 9.703, 3.921], [0.0, 4.158, 3.921], [-3.91, 5.546, 5.899], [-7.87, 5.577, 5.827], [0.007, 5.522, 5.91], [-1.941, 6.918, 5.853], [-5.886, 6.925, 5.891], [1.939, 6.965, 5.951], [-3.946, 9.68, 7.705], [-1.956, 8.366, 7.747], [-3.885, 4.146, 7.867], [-0.016, 4.141, 7.897], [1.947, 2.767, 7.86], [-1.962, 2.712, 8.04], [3.888, 5.569, 9.569], [-1.924, 6.98, 9.671], [-5.896, 6.894, 9.807], [0.022, 5.545, 9.855], [-3.85, 5.51, 9.866], [1.987, 6.953, 10.168], [-3.842, 9.725, 11.458], [-1.738, 8.354, 11.642], [-0.182, 4.172, 11.874], [-4.103, 7.062, 11.952], [-3.157, 4.446, 11.981], [-6.77, 7.163, 12.204], [-1.602, 2.233, 12.622], [-5.657, 4.98, 12.867], [-1.621, 6.308, 12.951], [2.153, 3.633, 12.969], [3.628, 5.74, 13.66], [-0.124, 8.363, 13.655], [0.803, 5.733, 13.653], [-3.208, 8.402, 13.728], [-3.645, 5.65, 14.451], [-1.672, 4.27, 14.459], [0.269, 2.894, 14.509], [-5.592, 7.045, 14.527], [-2.157, 9.843, 15.327], [-1.146, 7.048, 15.332], [2.704, 4.338, 15.349], [1.794, 7.136, 15.355], [0.279, 4.99, 16.145], [-3.63, 7.759, 16.188], [-3.635, 3.617, 16.174], [0.298, 0.831, 16.184], [-2.172, 5.691, 16.988], [1.772, 2.912, 17.0], [-1.18, 2.923, 17.01], [-5.101, 5.68, 16.999], [0.291, 7.083, 17.835], [-3.631, 9.84, 17.835], [2.252, 5.696, 17.834], [-1.669, 8.454, 17.837], [-3.144, 4.304, 18.677], [0.778, 1.524, 18.671], [-0.2, 4.306, 18.635], [-4.12, 7.071, 18.679], [-1.67, 2.233, 19.502], [-5.589, 4.993, 19.505], [-1.669, 6.379, 19.507], [2.247, 3.609, 19.498], [-0.205, 8.464, 20.359], [3.727, 5.693, 20.321], [0.789, 5.707, 20.342], [-3.139, 8.456, 20.344], [-1.675, 4.306, 21.178], [-5.585, 7.074, 21.171], [0.282, 2.912, 21.168], [-3.621, 5.694, 21.196], [-1.196, 7.083, 22.036], [2.762, 4.3, 21.98], [1.772, 7.08, 22.006], [-2.18, 9.832, 22.007]]}, "structure_relaxed_in_r2scan": {"lattice_angstrom": [[3.921, 5.545, 0.0], [-7.841, 5.545, 0.0], [-1.73, 1.287, 36.911]], "species": ["Ir", "Ir", "Ir", "Ir", "V", "V", "V", "V", "V", "V", "V", "V", "Si", "Si", "V", "V", "Si", "Ge", "Si", "Si", "Ge", "Ge", "V", "Si", "Ge", "Ge", "Ge", "Si", "Si", "Si", "Ge", "Si", "Si", "Si", "Ge", "Ge", "Ge", "Si", "Si", "Si", "Ge", "Ge", "Ge", "Si", "Si", "Si", "Ge", "Ge", "Ge", "Si", "Si", "Si", "Ge", "Ge", "Ge", "Si", "Si", "Si", "Ge", "Ge", "Ge", "Si", "Si", "Si", "Ge", "Ge", "Ge", "Si", "Si", "Si", "Ge", "Ge", "Ge", "Ge", "Si", "Ge", "Ge", "Si", "Si", "Si", "Ge", "Ge", "Si", "Si", "Ge", "Ge", "Si", "Ge", "V", "Ge", "Si", "Ir", "Ir", "Ir", "Ir", "V", "V", "Si", "V", "V", "V", "V", "V", "V", "V", "V", "V", "Ir", "Ir", "Ir", "Ir", "V", "V", "V", "V", "V", "V", "V", "V", "V", "V", "V", "V", "Ir", "Ir", "Ir", "Ir", "V", "V", "V", "V", "V", "V", "V", "V", "V", "V", "V", "V"], "cartesian_positions_angstrom": [[2.005, 3.73, -14.158], [-1.917, 2.286, -14.071], [-5.825, 5.105, -14.105], [-1.886, 6.474, -14.083], [-3.427, 4.386, -13.282], [-4.302, 7.216, -13.293], [-0.406, 4.462, -13.258], [0.5, 1.586, -13.198], [-3.854, 9.945, -12.481], [-1.911, 8.535, -12.417], [1.987, 5.744, -12.347], [0.045, 7.156, -12.288], [-1.722, 3.11, -11.772], [1.704, 3.2, -11.841], [-5.367, 5.89, -11.624], [-2.393, 5.743, -11.539], [-4.035, 3.848, -10.997], [-3.914, 7.948, -10.835], [0.042, 0.591, -10.828], [0.014, 4.993, -10.734], [-1.347, 7.337, -9.981], [1.853, 7.063, -10.001], [-2.468, 9.824, -9.952], [-3.75, 5.564, -9.478], [-6.001, 6.57, -9.153], [0.041, 4.222, -8.166], [-3.909, 9.737, -7.953], [-1.86, 2.735, -7.88], [-1.816, 8.328, -7.81], [1.96, 2.842, -7.703], [-3.787, 4.107, -7.603], [-3.906, 5.602, -5.789], [-7.824, 5.482, -5.909], [0.019, 5.497, -6.008], [-1.917, 6.914, -5.874], [-5.914, 6.925, -5.823], [1.998, 6.889, -5.903], [-1.96, 8.317, -3.921], [-5.881, 8.317, -3.921], [-1.96, 2.772, -3.921], [-3.921, 4.158, -3.921], [-3.921, 9.703, -3.921], [0.0, 4.158, -3.921], [-3.921, 5.545, -1.96], [0.0, 0.0, -1.96], [0.0, 5.545, -1.96], [-1.96, 6.931, -1.96], [-5.881, 6.931, -1.96], [1.96, 6.931, -1.96], [-1.96, 8.317, 0.0], [-5.881, 8.317, 0.0], [-1.96, 2.772, 0.0], [-3.921, 4.158, 0.0], [-3.921, 9.703, 0.0], [0.0, 4.158, 0.0], [-3.921, 5.545, 1.96], [-7.841, 5.545, 1.96], [0.0, 5.545, 1.96], [-1.96, 6.931, 1.96], [-5.881, 6.931, 1.96], [1.96, 6.931, 1.96], [-1.96, 8.317, 3.921], [1.96, 2.772, 3.921], [-1.96, 2.772, 3.921], [-3.921, 4.158, 3.921], [-3.921, 9.703, 3.921], [0.0, 4.158, 3.921], [-3.912, 5.556, 5.885], [-7.865, 5.571, 5.823], [0.006, 5.519, 5.907], [-1.938, 6.921, 5.854], [-5.89, 6.93, 5.89], [1.943, 6.959, 5.948], [-3.95, 9.684, 7.694], [-1.964, 8.368, 7.751], [-3.879, 4.145, 7.836], [-0.019, 4.14, 7.894], [1.95, 2.766, 7.854], [-1.96, 2.705, 8.03], [3.887, 5.557, 9.561], [-1.917, 7.0, 9.695], [-5.901, 6.884, 9.806], [0.009, 5.534, 9.866], [-3.841, 5.5, 9.833], [1.992, 6.948, 10.16], [-3.855, 9.67, 11.402], [-1.724, 8.388, 11.659], [-0.194, 4.175, 11.893], [-4.089, 7.065, 11.897], [-3.176, 4.468, 11.99], [-6.723, 7.186, 12.182], [-1.608, 2.223, 12.618], [-5.673, 4.957, 12.901], [-1.595, 6.312, 12.933], [2.158, 3.658, 12.963], [3.628, 5.757, 13.597], [-0.092, 8.344, 13.646], [0.818, 5.713, 13.673], [-3.236, 8.405, 13.702], [-3.645, 5.656, 14.441], [-1.667, 4.277, 14.46], [0.278, 2.883, 14.514], [-5.594, 7.045, 14.517], [-2.175, 9.843, 15.326], [-1.158, 7.05, 15.33], [2.701, 4.322, 15.354], [1.817, 7.143, 15.37], [0.278, 4.987, 16.144], [-3.633, 7.759, 16.167], [-3.632, 3.601, 16.143], [0.284, 0.837, 16.157], [-2.178, 5.683, 16.975], [1.763, 2.907, 16.993], [-1.184, 2.938, 17.005], [-5.089, 5.683, 16.986], [0.287, 7.083, 17.815], [-3.627, 9.847, 17.817], [2.255, 5.693, 17.81], [-1.676, 8.466, 17.814], [-3.138, 4.314, 18.653], [0.779, 1.524, 18.651], [-0.207, 4.294, 18.633], [-4.132, 7.057, 18.666], [-1.672, 2.232, 19.494], [-5.593, 4.993, 19.497], [-1.671, 6.386, 19.494], [2.248, 3.608, 19.484], [-0.205, 8.468, 20.34], [3.713, 5.689, 20.318], [0.786, 5.708, 20.319], [-3.145, 8.454, 20.336], [-1.684, 4.301, 21.176], [-5.589, 7.078, 21.181], [0.272, 2.919, 21.179], [-3.622, 5.685, 21.195], [-1.182, 7.093, 22.029], [2.756, 4.317, 21.961], [1.759, 7.074, 22.003], [-2.183, 9.835, 21.975]]}}], "notes_on_the_results": {"notes": ["in its cell the two crystals have mixed, so the interface isn't abrupt: the barrier there is that of the mixed layer found, and not of the contact's own crystal and face, and the interface energy includes the heat of that reaction, as far as this thin cell and short search let it go"]}, "run_times": ["structure search with the learned potential PET-MAD (139 atoms): 812 s on 16 vCPUs (AMD EPYC).", "r²SCAN relaxation in our DFT code (139 atoms): 227 s on 16 vCPUs (AMD EPYC).", "r²SCAN single point in our DFT code (139 atoms): 1,170 s on 16 vCPUs (AMD EPYC)."]}